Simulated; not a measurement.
{"formula": "Cs2KF3", "space_group": "Immm", "property": "spin–orbit splittings at the band edges", "method": {"name": "r²SCAN with spin–orbit coupling", "program": "dft", "known_error": "In our tests on 11 semiconductors with no atom heavier than tellurium, r²SCAN's split-off energies were typically 5% under the measured ones (in Carrier and Wei, arXiv:cond-mat/0403409), while its gaps are usually too narrow, and its spin splittings have had only one test against measurement (Sakano et al., arXiv:1205.3005)."}, "notes": ["The bands, and so the gap, were made self-consistent with spin–orbit coupling, with no atom moved.", "The crystal has an inversion, which with time reversal keeps every level twofold, so no band's spins are split.", "Coordinates of k are in the reciprocal axes of the conventional cell.", "The remaining notes are on the crystal's structure and ground state.", "The gap of a halide in r²SCAN is typically 25 to 35% too narrow, by our tests."], "values": {"r²SCAN_gap_without_the_coupling_eV": 6.24, "r²SCAN_gap_with_the_coupling_eV": 6.23, "valence_top_at": "zone-boundary point k = (0, 0, 1)", "conduction_bottom_at": "Γ", "valence_spin_splitting_meV": 0, "valence_spin_splitting_coefficient_α_eV_Å": 0, "conduction_spin_splitting_meV": 0, "conduction_spin_splitting_coefficient_α_eV_Å": 0}, "structure": {"cell": {"a": 4.05, "b": 5.823, "c": 12.39}, "sites": [["Cs", "4i", 0, 0, 0.3318], ["K", "2a", 0, 0, 0], ["F", "2d", 0.5, 0, 0.5], ["F", "4j", 0.5, 0, 0.145]], "relaxed_in": "r²SCAN", "starting_structure": "a calculated one from the Alexandria database"}, "ground_state": {"method": "r²SCAN", "program": "dft", "energy_above_hull_meV_per_atom": 24, "magnetic_order": "none"}, "notes_on_the_results": {"notes": ["Without the coupling, neither edge is a threefold level that lies clear of the other bands, so no split-off energy is given."]}, "run_times": {"this_property": ["r²SCAN+SOC single point with band energies (6 atoms, 64 k-points, with a search for the band edges over many further k-points): 6 s on 16 vCPUs (Intel Xeon)."]}}